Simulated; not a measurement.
{"formula": "Ca2MnO4", "space_group": "Pbam", "property": "refractive index and optical absorption", "method": {"name": "r²SCAN+U by independent particles, moved to HSE06's gap, without excitons, local fields, phonons or spin–orbit coupling", "program": "dft", "known_error": "We have no test on magnets, and in our tests on 54 other crystals with direct gaps over 1.2 eV, it missed the refractive index measured below the gap by 3% on average."}, "notes": ["In a magnet one shift for all transitions is crude, and those within an ion's own shell, which colour many such crystals, are missing.", "The onsets share the error of HSE06's gap. In our tests on 44 magnetic insulators of 3d metals, HSE06 missed the measured gap, mostly an edge of absorption, by 0.7 eV on average, and was usually too wide.", "Coordinates of k are in the reciprocal axes of the conventional cell.", "The remaining notes are on the crystal's structure and ground state.", "In our tests on oxides, the gap in r²SCAN with a U missed measured ones by 0.5 eV on average, and was about as often too wide as too narrow.", "r²SCAN+U can choose the wrong magnetic order, or give one to a crystal that really has none."], "caution": "The crystal's structure or ground state is in some doubt; see the notes after the results.", "structure": {"cell": {"a": 5.672, "b": 9.327, "c": 3.109}, "sites": [["Ca", "4g", 0.0799, 0.3177, 0], ["Mn", "2b", 0, 0, 0.5], ["O", "4g", 0.2098, 0.0489, 0], ["O", "4h", 0.1254, 0.8141, 0.5]], "relaxed_in": "r²SCAN+U (U = 1.7 eV on Mn)", "starting_structure": "a calculated one from the Open Quantum Materials Database"}, "values": {"refractive_index_at_long_wavelengths": 2.16, "electronic_permittivity": 4.65, "refractive_index_at_589_nm": 2.27, "refractive_index_at_589_nm_by_polarisation": {"along a": 2.19, "along b": 2.18, "along c": 2.42}, "birefringence_at_long_wavelengths": 0.177, "birefringence_at_589_nm": 0.237, "abbe_number": 13, "onset_of_direct_absorption_at_1_per_μm_eV": 3.32, "onset_above_band_gap_eV": 0.52, "onset_of_direct_absorption_at_10_per_μm_eV": 3.5, "direct_absorption_at_589_nm_per_μm": 0, "efficiency_of_an_ideal_solar_cell_0.5_μm_thick_by_direct_absorption_percent": 1.8}, "ground_state": {"method": "r²SCAN+U", "program": "dft", "energy_above_hull_meV_per_atom": 46, "magnetic_order": "antiferromagnetic"}, "notes_on_the_results": {"notes": ["Every transition is moved up by 1.13 eV, which makes the least direct gap 3.27 eV, as in HSE06. The band gap in HSE06 is 2.80 eV, and without phonons nothing is absorbed between the two.", "The transition across r²SCAN+U's least direct gap, at a point near k = (0.5, 0.47, 0.27), is weak: its Kane energy 2|p|²/m is 0.06 eV, as a mean over polarisations (0.00 along a, 0.00 along b and 0.18 along c). The first transition at that point whose mean Kane energy is 1 eV or more lies 2.65 eV higher.", "Some polarisation reaches 1 per μm at 3.27 eV, and at 3.39 eV all of them do, a spread of 0.12 eV. By axis, it is first reached at 3.39 eV along a, 3.37 eV along b and 3.27 eV along c.", "Up to 10 eV, the mean ε₂, smoothed by 0.1 eV, has peaks of 3.7 at 3.8 eV, 6.3 at 5.9 eV and 3.5 at 7.9 eV.", "Sunlight (AM1.5G) offers 3.1 mA/cm² above the band gap of 2.80 eV, of which a film 500 nm thick on a mirror, with no reflection at its front, absorbs 0.8 by direct transitions. With only the radiative loss of a perfect absorber with that gap, a film's efficiency would be 1.8%. With so indirect a gap a real film also absorbs with a phonon's help, as silicon does, and could be far more efficient.", "The remaining notes are on the crystal's structure and ground state.", "The crystal lies 46 meV per atom above another structure of this formula, one from the Materials Project in space group I4_1/acd."]}, "run_times": {"this_property": ["HSE06 single point with band energies (14 atoms, 48 k-points, bands at 3 k-points, spin-polarised): 31 s on 16 vCPUs (AMD EPYC).", "r²SCAN+U single point with independent-particle optics (14 atoms, 216 k-points, 108-point k-mesh for the optics, 127 bands, k·p interpolation between the k-points, spin-polarised): 32 s on 16 vCPUs (AMD EPYC).", "r²SCAN+U single point with independent-particle optics (14 atoms, 216 k-points, 1 k-point for the optics, 50 empty bands, spin-polarised): 26 s on 16 vCPUs (AMD EPYC).", "Together these used 24 vCPU-minutes."]}}